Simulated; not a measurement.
{"formula": "FePd6Cu2", "space_group": "C2/m", "property": "magnetic ground state among collinear orders", "method": {"name": "r²SCAN", "program": "dft", "known_error": "On metals of V to Ni other than oxides and halides in our tests, it told rightly whether a magnet has a net moment or is an antiferromagnet in 82 of 96, made strong magnets' net moments 14% too large on average, and gave moments to 13 of 22 that have no magnetic order. Its competing phases and elements may have used any of our builds. Put on one zero, their energies agreed within 0.13 meV per atom in nine of ten, but about one magnetic run in fifty ended in another state."}, "notes": ["The moments are spins alone, and a site's is that within a sphere whose radius is about 0.4 of its atom's shortest bond.", "A label such as Pd1 counts that element's sites, in the structure's order.", "Moments that are too large can reverse the polarisation's sign, as they do in iron.", "r²SCAN puts the magnetic metals Cr, Fe and Co too low in energy beside many of their compounds, so one that has been made can seem unstable, most of all where that element is among its competing phases.", "In our tests r²SCAN made most magnetic metals' net moments too large, a few by over half. A weak moment can be several times too large, and even a large one may not be real."], "caution": "Some of these results are doubtful; see the notes after them.", "values": {"magnetic_order": "ferromagnetic", "kind_of_order_is_decided_in_this_method": true, "net_moment_μB_per_formula_unit": 4.95, "magnetisation_T": 0.46, "site_moments_μB": {"Fe": 3.54, "Pd1": 0.25, "Pd2": 0.19, "Pd3": 0.3, "Cu": 0.05}, "spin_polarisation_at_fermi_level_percent": -42, "list_of_orders": [{"order": "parallel spins", "energy_meV_per_magnetic_atom": 0}, {"order": "spins opposed in none of the Fe–Fe pairs at 3.91 Å, none at 4.60 Å and half at 8.00 Å", "energy_meV_per_magnetic_atom": 10.4}, {"order": "spins opposed in none of the Fe–Fe pairs at 3.91 Å, none at 4.60 Å and all at 8.00 Å", "energy_meV_per_magnetic_atom": 20}, {"order": "spins opposed in none of the Fe–Fe pairs at 3.91 Å, all at 4.60 Å and none at 8.00 Å", "energy_meV_per_magnetic_atom": 63}, {"order": "spins opposed in all of the Fe–Fe pairs at 3.91 Å, half at 4.60 Å and none at 8.00 Å", "energy_meV_per_magnetic_atom": 108}]}, "structure": {"cell": {"a": 8.327, "b": 3.914, "c": 7.995, "beta": 104.96}, "sites": [["Fe", "2a", 0, 0, 0], ["Pd", "4i", 0.0024, 0, 0.3205], ["Pd", "4i", 0.3338, 0, 0.4444], ["Pd", "4i", 0.338, 0, 0.1035], ["Cu", "4i", 0.3281, 0, 0.7748]], "relaxed_in": "r²SCAN", "starting_structure": "a calculated one from the Alexandria database"}, "ground_state": {"method": "r²SCAN", "program": "dft", "energy_above_hull_meV_per_atom": 26}, "notes_on_the_results": {"notes": ["By their coarse meshes of k-points, the list's energies can be several meV off.", "The polarisation is averaged over about 0.1 eV, and is negative since it favours the minority spin.", "The crystal lies 26 meV per atom above another structure of this formula, one built by analogy with a form of FeNi₂Pd₆, in space group Fmmm.", "This is the lowest state found from eight collinear starts. The list's distances and energies, per Fe, are from rougher runs with fewer k-points, on the structure relaxed from parallel spins. With the full k-points, and relaxed only where that promised a gain, the best other state of short period (spins opposed in none of the pairs at 3.91 Å, none at 4.60 Å and all at 8.00 Å) lies 18.9 meV per Fe higher. An order that turns over less often, as with two layers up and two down, or unevenly, as with one spin in four, lies closer to parallel spins, at +9.4 meV per Fe with the full k-points, but isn't counted as the best other state. The list leaves out further states, from +72 up."]}}